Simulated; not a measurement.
{"formula": "Cu2(PO4)F", "space_group": "C2/c", "property": "electric field gradients and quadrupole couplings", "method": {"name": "r²SCAN", "program": "dft", "known_error": "In our tests on 74 crystals, none a known magnet or with a U, 83 quadrupole couplings lay typically 10% from the measured ones, but small ones can be far off, and in four salts with nearly degenerate d orbitals Fe's Mössbauer splittings were mostly 1.6 to 3 times too large."}, "notes": ["The gradients are for atoms at rest. Vzz is the tensor's principal value of largest size. A coupling is the size of eQVzz/h, for the isotope's tabulated quadrupole moment Q (Stone, IAEA, INDC(NDS)-0833, 2021). A site's number counts its element's sites in the structure's order.", "The gradients are those of the magnetic state, whose order, uneven filling of the orbitals or slight distortion can give a site a gradient or an asymmetry that the structure's symmetry forbids. Where it makes a site's atoms differ, the largest is given. An NQR line leaves out the hyperfine field of that order, which would split it.", "The remaining notes are on the crystal's structure and ground state.", "r²SCAN can choose the wrong magnetic order, or give one to a crystal that really has none."], "caution": "Some of these results are doubtful; see the notes after them.", "values": {"sites": {"Cu1": {"Vzz_1e21_V_per_m2": -18.2, "asymmetry": 0.89, "Vzz_axis": "at 80° to its shortest bond (to O)", "isotope": "63Cu", "quadrupole_coupling_size_MHz": 96.6, "highest_NQR_line_MHz": 54.3}, "Cu2": {"Vzz_1e21_V_per_m2": -18.2, "asymmetry": 0.58, "Vzz_axis": "at 83° to its shortest bond (to O)", "isotope": "63Cu", "quadrupole_coupling_size_MHz": 96.7, "highest_NQR_line_MHz": 50.9}, "P": {"Vzz_1e21_V_per_m2": -1.52, "asymmetry": 0.75}, "O1": {"Vzz_1e21_V_per_m2": 9.04, "asymmetry": 0.78, "isotope": "17O", "quadrupole_coupling_size_MHz": 5.6, "highest_NQR_line_MHz": 1.54}, "O2": {"Vzz_1e21_V_per_m2": -9.9, "asymmetry": 0.65, "isotope": "17O", "quadrupole_coupling_size_MHz": 6.13, "highest_NQR_line_MHz": 1.72}, "O3": {"Vzz_1e21_V_per_m2": 9.05, "asymmetry": 0.78, "isotope": "17O", "quadrupole_coupling_size_MHz": 5.6, "highest_NQR_line_MHz": 1.54}, "O4": {"Vzz_1e21_V_per_m2": -9.82, "asymmetry": 0.72, "isotope": "17O", "quadrupole_coupling_size_MHz": 6.08, "highest_NQR_line_MHz": 1.68}, "F": {"Vzz_1e21_V_per_m2": 11.0, "asymmetry": 0.07}}}, "structure": {"cell": {"a": 12.71, "b": 6.179, "c": 10.051, "beta": 119.2}, "sites": [["Cu", "8f", 0.0618, 0.2422, 0.0026], ["Cu", "8f", 0.1524, 0.3832, 0.3489], ["P", "8f", 0.1717, 0.1082, 0.8013], ["O", "8f", 0.0769, 0.0738, 0.6349], ["O", "8f", 0.137, 0.3046, 0.8679], ["O", "8f", 0.1824, 0.0853, 0.402], ["O", "8f", 0.2041, 0.3466, 0.1889], ["F", "8f", 0.0256, 0.3794, 0.4042]], "relaxed_in": "r²SCAN", "starting_structure": "a measured one from the Crystallography Open Database"}, "ground_state": {"method": "r²SCAN", "program": "dft", "energy_above_hull_meV_per_atom": 0, "magnetic_order": "antiferromagnetic"}, "notes_on_the_results": {"notes": ["By Löwdin's projections, Cu1's d orbitals hold 9.24 electrons, and dxy + dx²−y² − (dxz + dyz)/2 − dz² is −0.63, with z along the axis of Vzz; Cu2's d orbitals hold 9.24 electrons, and dxy + dx²−y² − (dxz + dyz)/2 − dz² is −0.65, with z along the axis of Vzz. These counts move charge from anions to cations, so they compare only between sites with like neighbours, and to about 0.03 electron. A positive imbalance makes Vzz more positive, but uneven p orbitals, which aren't counted, often outweigh it.", "Where the asymmetry is near 1, Vzz's sign and axis say little.", "The remaining notes are on the crystal's structure and ground state.", "Without a U, the gap in r²SCAN of a compound with moments on an open d shell can be several times too narrow."]}, "run_times": {"this_property": ["r²SCAN single point with electric field gradients (64 atoms, 72 k-points, spin-polarised): 2.9 min on 16 vCPUs (AMD EPYC).", "r²SCAN single point (64 atoms, 72 k-points, spin-polarised): 3.7 min on 16 vCPUs (AMD EPYC).", "Together these used 1.8 vCPU-hours."]}}